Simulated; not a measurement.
{"formula": "Ca2Ac3NpN6", "space_group": "P-1", "property": "magnetic ground state among collinear orders", "method": {"name": "r²SCAN", "program": "dft", "known_error": "On compounds of Ce, Yb and the actinides in our tests, it told rightly whether a magnet has a net moment or is an antiferromagnet in 29 of 41, and gave moments to 30 of 43 that have no magnetic order."}, "notes": ["The moments are spins alone, and a site's is that within a sphere whose radius is about 0.4 of its atom's shortest bond.", "A label such as N1 counts that element's sites, in the structure's order.", "The values with spin–orbit coupling rest on a further run, with no atom moved and the spins started along c. All the others leave it out. A small change in an actinide's spin doesn't show that the coupling matters little.", "A partly filled 5f shell has several states in r²SCAN, and a calculation can end in one that is up to 0.1 eV per atom above the lowest, with another gap and another ranking of the magnetic orders. An order of the 5f electrons can distort a crystal far more here than it really does: in our tests it strained a cubic one by 3.5%.", "The moments on neptunium are the spins alone, without the orbital moment, which opposes the spin and is usually as large or larger. The real moments on neptunium, and their order, may be quite different, or they may vanish.", "r²SCAN puts the filled 5f levels of neptunium too high and the empty ones too low, so the real gap may be much wider than r²SCAN's."], "caution": "Some of these results are doubtful; see the notes after them.", "structure": {"cell": {"a": 6.323, "b": 6.427, "c": 6.446, "alpha": 70.62, "beta": 60.75, "gamma": 80.3}, "sites": [["Ca", "2i", 0.3292, 0.4978, 0.8437], ["Ac", "1a", 0, 0, 0], ["Ac", "2i", 0.3363, 0.9994, 0.3323], ["Np", "1g", 0, 0.5, 0.5], ["N", "2i", 0.0035, 0.2483, 0.2686], ["N", "2i", 0.2682, 0.305, 0.5704], ["N", "2i", 0.3183, 0.7452, 0.1099]], "relaxed_in": "r²SCAN", "starting_structure": "a calculated one from the Alexandria database"}, "values": {"magnetic_order": "ferromagnetic", "kind_of_order_is_decided_in_this_method": false, "net_moment_μB_per_formula_unit": 2.0, "magnetisation_T": 0.11, "site_moments_μB": {"Np": 1.82, "N1": -0.03, "N2": -0.11}, "with_spin_orbit": {"sizes_of_spin_moments_μB": {"Np": 1.66}, "net_spin_moment_μB_per_formula_unit": 1.88}, "without_it_on_the_same_k_points": {"sizes_of_spin_moments_μB": {"Np": 1.82}, "net_spin_moment_μB_per_formula_unit": 2.0}, "list_of_orders_from_another_structure_or_filling": [{"order": "parallel spins (1.4 μB on Np)", "energy_meV_per_magnetic_atom": 0}, {"order": "spins opposed in 1/4 of the Np–Np pairs at 6.31 Å and half at 6.41 Å (1.4 μB on Np)", "energy_meV_per_magnetic_atom": 3.3}, {"order": "spins opposed in half of the Np–Np pairs at 6.31 Å and none at 6.41 Å (1.4 μB on Np)", "energy_meV_per_magnetic_atom": 6.0}, {"order": "spins opposed in half of the Np–Np pairs at 6.31 Å and all at 6.41 Å (1.3 μB on Np)", "energy_meV_per_magnetic_atom": 12.2}, {"order": "spins opposed in all of the Np–Np pairs at 6.31 Å and none at 6.41 Å (1.3 μB on Np)", "energy_meV_per_magnetic_atom": 12.8}]}, "ground_state": {"method": "r²SCAN", "program": "dft", "energy_above_hull_meV_per_atom": 80}, "notes_on_the_results": {"notes": ["By their coarse meshes of k-points, the list's energies can be several meV off.", "The runs in the list of orders had another structure, spin state or filling of the orbitals than the ground state, so their energies don't measure the coupling of its spins.", "The crystal's relaxation began in space group C2/m with 12 atoms in the primitive cell, and didn't keep that symmetry.", "The magnetic order is undecided, since the lowest states are too close to rank with confidence. One of them has opposed spins and no net moment, and the values are for another.", "This is the lowest state found from eight collinear starts. The list's distances and energies, per Np, are from rougher runs with fewer k-points, on the structure to which parallel spins first relaxed. With the two compared states relaxed and with the full k-points, the best other state (spins opposed in half of the pairs at 6.31 Å and none at 6.41 Å) lies 0.7 meV per Np higher. The list leaves out further states, from +13.5 up.", "Parallel spins gain 161 meV per Np by a distortion that changes the crystal's symmetry, to which an opposed order led, and the comparison allows for that. Much of that gain may come from another filling of the f orbitals, and not from the atoms' moves."]}}